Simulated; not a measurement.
{"series": "Ions by the loss of NH2 from M(NH2)2(NMe2)2, in the gas", "what_changes": "the central atom, M", "about": "These values are gathered from the members' own records, and the series may have further members that aren't given here. A pair of members is compared in the methods that have both. The methods disagree on it if two put it in opposite orders, each by more than any stated margin, and it's otherwise too close to tell if one is within that margin. Signs are counted likewise. A percentage is null where the mean size is within the margin. Agreement between methods doesn't show that they're right.", "quantities": [{"quantity": "the threshold at 0 K of dissociative attachment, with the electron on what is lost, in eV", "methods_and_checks": ["A threshold is the least energy that an electron has to bring for the parts at rest, with no barrier or resonance calculated, and a negative one means that the step gives out energy. Single points in PySCF, in a triple-zeta basis with diffuse functions (quadruple zeta for CCSD(T)), on ωB97X-D3(BJ) structures, with a shared spin–orbit shift and, unless the value is vertical, zero-point energy. A member may never have been made. Each ion has the lowest form that any start reached. Other isomers weren't searched for, and may lie lower. Thresholds of attachment aren't checked against measurements."], "members": [{"member": "e⁻ + Ti(NH2)2(NMe2)2 → Ti(NH2)(NMe2)2 + NH2⁻", "ωB97M-V": 2.99, "PBE0-D3(BJ)": 3.1, "r²SCAN-D4": 3.22, "B2GP-PLYP-D3(BJ)": 3.26}, {"member": "e⁻ + Zr(NH2)2(NMe2)2 → Zr(NH2)(NMe2)2 + NH2⁻", "ωB97M-V": 3.61, "PBE0-D3(BJ)": 3.55, "r²SCAN-D4": 3.48, "B2GP-PLYP-D3(BJ)": 3.61}, {"member": "e⁻ + Hf(NH2)2(NMe2)2 → Hf(NH2)(NMe2)2 + NH2⁻", "ωB97M-V": 3.98, "PBE0-D3(BJ)": 3.88, "r²SCAN-D4": 3.83, "B2GP-PLYP-D3(BJ)": 3.95}], "agreement": {"margin": 0.05, "all methods": {"on_each_member's_sign": {"agree": 3, "disagree": 0}, "on_each_pair's_order": {"agree": 3, "disagree": 0}}, "PBE0-D3(BJ) against ωB97M-V": {"on_each_member's_sign": {"agree": 3, "disagree": 0}, "on_each_pair's_order": {"agree": 3, "disagree": 0}, "mean_difference": -0.0167, "mean_absolute_difference_as_percent_of_the_mean_size": 2.6, "mean_absolute_difference_in_changes_between_members_as_percent_of_their_mean_size": 21.2}, "r²SCAN-D4 against ωB97M-V": {"on_each_member's_sign": {"agree": 3, "disagree": 0}, "on_each_pair's_order": {"agree": 3, "disagree": 0}, "mean_difference": -0.0167, "mean_absolute_difference_as_percent_of_the_mean_size": 4.8, "mean_absolute_difference_in_changes_between_members_as_percent_of_their_mean_size": 38.4}, "B2GP-PLYP-D3(BJ) against ωB97M-V": {"on_each_member's_sign": {"agree": 3, "disagree": 0}, "on_each_pair's_order": {"agree": 3, "disagree": 0}, "mean_difference": 0.08, "mean_absolute_difference_as_percent_of_the_mean_size": 2.8, "mean_absolute_difference_in_changes_between_members_as_percent_of_their_mean_size": 30.3}}}, {"quantity": "the threshold at 0 K of dissociative ionisation, in eV", "methods_and_checks": ["A threshold is the least energy that an electron has to bring for the parts at rest, with no barrier or resonance calculated, and a negative one means that the step gives out energy. Single points in PySCF, in a triple-zeta basis with diffuse functions (quadruple zeta for CCSD(T)), on ωB97X-D3(BJ) structures, with a shared spin–orbit shift and, unless the value is vertical, zero-point energy. A member may never have been made. Each ion has the lowest form that any start reached. Other isomers weren't searched for, and may lie lower. The check that follows covers only the members that are marked as within it. On 16 measured thresholds of dissociative ionisation (of halomethanes, three hydrides and three carbonyls), ωB97M-V is off by a mean of 0.25 eV (2.1%), which passes the limit of 3% that was set beforehand, as do its trends."], "members": [{"member": "e⁻ + Ti(NH2)2(NMe2)2 → Ti(NH2)(NMe2)2⁺ + NH2 + 2 e⁻", "ωB97M-V": 9.6, "PBE0-D3(BJ)": 9.45, "r²SCAN-D4": 9.4, "B2GP-PLYP-D3(BJ)": 9.48}, {"member": "e⁻ + Zr(NH2)2(NMe2)2 → Zr(NH2)(NMe2)2⁺ + NH2 + 2 e⁻", "ωB97M-V": 9.62, "PBE0-D3(BJ)": 9.42, "r²SCAN-D4": 9.38, "B2GP-PLYP-D3(BJ)": 9.54}, {"member": "e⁻ + Hf(NH2)2(NMe2)2 → Hf(NH2)(NMe2)2⁺ + NH2 + 2 e⁻", "ωB97M-V": 10.06, "PBE0-D3(BJ)": 9.85, "r²SCAN-D4": 9.83, "B2GP-PLYP-D3(BJ)": 9.96}], "agreement": {"margin": 0.05, "all methods": {"on_each_member's_sign": {"agree": 3, "disagree": 0}, "on_each_pair's_order": {"agree": 2, "disagree": 0, "too_close_to_tell": 1}}, "PBE0-D3(BJ) against ωB97M-V": {"on_each_member's_sign": {"agree": 3, "disagree": 0}, "on_each_pair's_order": {"agree": 2, "disagree": 0, "too_close_to_tell": 1}, "mean_difference": -0.187, "mean_absolute_difference_as_percent_of_the_mean_size": 1.9, "mean_absolute_difference_in_changes_between_members_as_percent_of_their_mean_size": 13.0}, "r²SCAN-D4 against ωB97M-V": {"on_each_member's_sign": {"agree": 3, "disagree": 0}, "on_each_pair's_order": {"agree": 2, "disagree": 0, "too_close_to_tell": 1}, "mean_difference": -0.223, "mean_absolute_difference_as_percent_of_the_mean_size": 2.3, "mean_absolute_difference_in_changes_between_members_as_percent_of_their_mean_size": 8.7}, "B2GP-PLYP-D3(BJ) against ωB97M-V": {"on_each_member's_sign": {"agree": 3, "disagree": 0}, "on_each_pair's_order": {"agree": 2, "disagree": 0, "too_close_to_tell": 1}, "mean_difference": -0.1, "mean_absolute_difference_as_percent_of_the_mean_size": 1.0, "mean_absolute_difference_in_changes_between_members_as_percent_of_their_mean_size": 8.7}}}, {"quantity": "the threshold at 0 K of dissociative attachment, with the electron on what remains, in eV", "methods_and_checks": ["A threshold is the least energy that an electron has to bring for the parts at rest, with no barrier or resonance calculated, and a negative one means that the step gives out energy. Single points in PySCF, in a triple-zeta basis with diffuse functions (quadruple zeta for CCSD(T)), on ωB97X-D3(BJ) structures, with a shared spin–orbit shift and, unless the value is vertical, zero-point energy. A member may never have been made. Each ion has the lowest form that any start reached. Other isomers weren't searched for, and may lie lower. Thresholds of attachment aren't checked against measurements."], "members": [{"member": "e⁻ + Ti(NH2)2(NMe2)2 → Ti(NH2)(NMe2)2⁻ + NH2", "note": "The singlet of Ti(NH2)(NMe2)2⁻ lies too close to its triplet to be sure of its spin.", "ωB97M-V": 3.69, "PBE0-D3(BJ)": 3.63, "r²SCAN-D4": 3.8, "B2GP-PLYP-D3(BJ)": 3.99}, {"member": "e⁻ + Zr(NH2)2(NMe2)2 → Zr(NH2)(NMe2)2⁻ + NH2", "ωB97M-V": 4.2, "PBE0-D3(BJ)": 4.08, "r²SCAN-D4": 4.01, "B2GP-PLYP-D3(BJ)": 4.08}, {"member": "e⁻ + Hf(NH2)2(NMe2)2 → Hf(NH2)(NMe2)2⁻ + NH2", "ωB97M-V": 4.48, "PBE0-D3(BJ)": 4.32, "r²SCAN-D4": 4.3, "B2GP-PLYP-D3(BJ)": 4.34}], "agreement": {"margin": 0.05, "all methods": {"on_each_member's_sign": {"agree": 3, "disagree": 0}, "on_each_pair's_order": {"agree": 3, "disagree": 0}}, "PBE0-D3(BJ) against ωB97M-V": {"on_each_member's_sign": {"agree": 3, "disagree": 0}, "on_each_pair's_order": {"agree": 3, "disagree": 0}, "mean_difference": -0.113, "mean_absolute_difference_as_percent_of_the_mean_size": 2.7, "mean_absolute_difference_in_changes_between_members_as_percent_of_their_mean_size": 12.7}, "r²SCAN-D4 against ωB97M-V": {"on_each_member's_sign": {"agree": 3, "disagree": 0}, "on_each_pair's_order": {"agree": 3, "disagree": 0}, "mean_difference": -0.0867, "mean_absolute_difference_as_percent_of_the_mean_size": 3.9, "mean_absolute_difference_in_changes_between_members_as_percent_of_their_mean_size": 38.0}, "B2GP-PLYP-D3(BJ) against ωB97M-V": {"on_each_member's_sign": {"agree": 3, "disagree": 0}, "on_each_pair's_order": {"agree": 3, "disagree": 0}, "mean_difference": 0.0133, "mean_absolute_difference_as_percent_of_the_mean_size": 4.5, "mean_absolute_difference_in_changes_between_members_as_percent_of_their_mean_size": 55.7}}}]}